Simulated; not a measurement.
{"formula": "SrAgAs", "space_group": "P2_1/m", "property": "band gap", "method": {"name": "HSE06, without phonons or spin–orbit coupling", "program": "dft", "known_error": "In our tests HSE06 closed several narrow gaps, of up to 0.3 eV, and an optical one of 0.75 eV. A zero can also be false where the real crystal has a lower symmetry."}, "caution": "The crystal's structure or ground state is in some doubt; see the notes after the results.", "structure": {"cell": {"a": 7.509, "b": 4.486, "c": 12.744, "beta": 90.33}, "sites": [["Sr", "2e", 0.0198, 0.25, 0.1256], ["Sr", "2e", 0.1626, 0.25, 0.4209], ["Sr", "2e", 0.5204, 0.25, 0.2014], ["Ag", "2e", 0.1519, 0.25, 0.7059], ["Ag", "2e", 0.5052, 0.25, 0.5895], ["Ag", "2e", 0.6535, 0.25, 0.9567], ["As", "2e", 0.2671, 0.25, 0.9254], ["As", "2e", 0.7397, 0.25, 0.4091], ["As", "2e", 0.7693, 0.25, 0.7479]], "relaxed_in": "r²SCAN", "starting_structure": "a calculated one from the Alexandria database"}, "values": {"band_gap_eV": 0.0}, "ground_state": {"method": "r²SCAN", "program": "dft", "energy_above_hull_meV_per_atom": 49, "band_gap_eV": 0.0, "magnetic_order": "none"}, "notes_on_the_results": {"notes": ["The bands touch, cross or nearly do, so any gap is under 0.05 eV.", "The band edges aren't followed once the gap has closed, so how far the bands overlap or have crossed is unknown.", "The remaining notes are on the crystal's structure and ground state.", "The crystal lies 49 meV per atom above another structure of this formula, a measured one (COD 7209311) in space group P6_3/mmc.", "The ground state's bands, in r²SCAN, touch or overlap only slightly, and that functional can close a real gap."]}, "run_times": {"this_property": ["HSE06 single point with band energies (18 atoms, 36 k-points, bands at 3 k-points): 46 s on 32 vCPUs (Intel Xeon)."]}}